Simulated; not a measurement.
{"formula": "Pd2ZrAl", "space_group": "Fm-3m", "property": "relaxed structure and ground state", "method": {"name": "r²SCAN-L", "program": "VASP 6.6.1", "in_general": "The crystal is relaxed with density functional theory in VASP, a plane-wave PAW code, using r²SCAN-L, a meta-GGA functional that takes the density's Laplacian in place of the orbitals' kinetic energy, with spin. DFT starts from a learned potential's guess (PET-MAD or PET-OMat) where that lies near the starting structure, and from the starting structure too where the guess goes far. A few collinear magnetic orders are tried wherever a moment survives, and the relaxation keeps the starting symmetry unless such an order lowers it. All this is at 0 K, for perfectly ordered crystals, without zero-point energy, spin–orbit coupling, a Hubbard U or long-range dispersion forces. VASP gives the energies, forces and stresses, and our own optimiser moves the atoms and the cell, with the stress corrected for the finite cutoff. With moments it converges badly in VASP at these settings. In our tests on 16 small magnets a tenth of its runs failed, and only four crystals had a result after four or more hours on 16 CPUs. Four elements that it doesn't take here converged in it to energies that seem too low by over 0.1 eV per atom, and a compound could do the same.", "caveats": ["In our tests this functional took one or more elements, which it isn't run on, to energies that seem too low by over 0.1 eV per atom. A compound could do the same."]}, "values": {"volume_Å3_per_atom": 16.73, "density_g_per_cm3": 8.22, "formation_energy_eV_per_atom": -0.763, "band_gap_eV": 0.0, "magnetic_order": "none"}, "structure": {"cell": {"a": 6.445}, "sites": [["Pd", "8c", 0.25, 0.25, 0.25], ["Zr", "4a", 0, 0, 0], ["Al", "4b", 0.5, 0.5, 0.5]], "relaxed_in": "r²SCAN-L", "starting_structure": "a calculated one from the Materials Project", "before_relaxation": {"space_group": "Fm-3m", "cell": {"a": 6.425}, "sites": [["Pd", "8c", 0.25, 0.25, 0.25], ["Zr", "4a", 0, 0, 0], ["Al", "4b", 0.5, 0.5, 0.5]]}}, "notes_on_the_results": {"notes": ["Relaxed Pd₂ZrAl: space group Fm-3m, 4 atoms in the primitive cell, 16.73 Å³ per atom, 8.22 g/cm³", "Neighbours: Pd has 4 Zr at 2.79 Å, 4 Al at 2.79 Å and 6 Pd at 3.22 Å. Zr has 8 Pd at 2.79 Å and 6 Al at 3.22 Å. Al has 8 Pd at 2.79 Å and 6 Zr at 3.22 Å.", "Formation energy: −0.763 eV per atom, from fcc Pd (space group Fm-3m, ferromagnetic in r²SCAN-L, unlike the real metal), hcp Zr (space group P6_3/mmc) and fcc Al (space group Fm-3m).", "Magnetism: no moments. No lower state came from starting with parallel spins.", "Band gap (r²SCAN-L): none, so it is a metal. The density of states at the Fermi level, averaged over about 0.1 eV, is 0.70 per eV per atom."]}, "run_times": {"this_calculation": ["VASP, r²SCAN-L single point, 3 runs (4 atoms, light settings): from 35 s (7×7×7 k-mesh) to 1.9 min (7×7×7 k-mesh, spin-polarised) on 4 vCPUs (Intel Xeon), summing to 3.7 min.", "The learned potential PET-OMat, finite-difference Hessian to precondition DFT's relaxation, 2 runs (4 atoms): 9 s each on 4 vCPUs.", "VASP, r²SCAN-L relaxation (4 atoms, 7×7×7 k-mesh, 3 steps): 3.8 min on 4 vCPUs (Intel Xeon).", "VASP, r²SCAN-L relaxation (4 atoms, 12×12×12 k-mesh, 3 steps): 3.4 min on 16 vCPUs (AMD EPYC).", "VASP, r²SCAN-L single point with band energies (4 atoms, 9×9×9 k-mesh, bands at 72 k-points): 2.5 min on 4 vCPUs (Intel Xeon).", "Together these used 95 vCPU-minutes."]}}